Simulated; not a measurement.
{"formula": "SrAgCrSe3", "space_group": "P2_1/m", "property": "orbital make-up of the electronic states", "method": {"name": "r²SCAN, with Löwdin's projections of the states", "program": "our DFT code", "known_error": "In our tests on 61 crystals, our DFT code and VASP agreed within 0.05 eV on a centre and 1 point on a share nine times in ten, but another choice of orbitals often changes a share by 10 to 60% of itself, and typically moves a centre by 0.1 eV, or by 0.3 for an early metal's d and 0.7 for a metal's p."}, "notes": ["Our DFT code projects the states on free atoms' orbitals, made orthogonal by Löwdin's method, and our own script averages over energy, so counts and shares are approximate.", "A shell's centre is the mean energy of the middle 80% of its filled states, over all its element's atoms, and its marks are the means around their 10% and 90% points. Its count includes its share of the bonds, so a formally empty shell has one too.", "Energies are from the valence-band top, and states are counted down to −12 eV, or −17 for Cr 3d and Se 4p. A shell may have gaps between its marks, so its centre is a mean and needn't be a level. Weight in a distant band can pull a mark far out, and the centre too.", "The shares of the highest filled and the lowest empty state are means over any states that are degenerate with them. Those within 0.3 eV can differ, since a flatter band nearby can outweigh that state.", "The rest of the states lies in shells that aren't named, such as most elements' outer s, or in no orbital, as between the atoms. Most metals' empty p shells aren't projected on, so their neighbours' counts and shares take in part of that weight.", "The empty d shell of Sr is projected on for the shares, and not for the counts.", "The d shell of Sr is wide enough to take in part of the neighbours' states, so its weight in the filled states can be too high.", "These states are calculated without spin–orbit coupling, which would split Se 4p.", "The remaining notes are on the crystal's structure and ground state.", "r²SCAN can choose the wrong magnetic order, or give one to a crystal that really has none."], "caution": "The crystal's structure or ground state is in some doubt; see the notes after the results.", "structure": {"cell": {"a": 7.674, "b": 3.991, "c": 9.308, "beta": 107.11}, "sites": [["Ag", "2e", 0.089, 0.25, 0.0967], ["Sr", "2e", 0.2301, 0.25, 0.7726], ["Cr", "2e", 0.6736, 0.25, 0.6487], ["Se", "2e", 0.1087, 0.25, 0.3789], ["Se", "2e", 0.5493, 0.25, 0.3678], ["Se", "2e", 0.7037, 0.25, 0.9499]], "relaxed_in": "r²SCAN", "starting_structure": "a calculated one from the Open Quantum Materials Database"}, "values": {"filled_shells": {"Ag 4d": {"electrons_per_atom": 9.8, "centre_eV": -4.39, "lower_mark_eV": -5.4, "upper_mark_eV": -2.3}, "Cr 3d": {"electrons_per_atom": 4.7, "centre_eV": -2.62, "lower_mark_eV": -4.7, "upper_mark_eV": -1.5}, "Se 4p": {"electrons_per_atom": 4.9, "centre_eV": -3.02, "lower_mark_eV": -5.1, "upper_mark_eV": -1.1}}, "shares_within_0.3_eV_of_the_valence_band_top_percent": {"Se 4p": 77, "Ag 4d": 15, "Sr 4d": 3, "Cr 3d": 3, "the rest": 2}, "shares_within_0.3_eV_of_the_conduction_band_bottom_percent": {"Cr 3d": 54, "Se 4p": 29, "Sr 4d": 5, "the rest": 11}, "shares_of_the_highest_filled_state_percent": {"Se 4p": 82, "Ag 4d": 14, "Sr 4d": 2, "Cr 3d": 1, "the rest": 1}, "shares_of_the_lowest_empty_state_percent": {"Cr 3d": 60, "Se 4p": 24, "Sr 4d": 2, "the rest": 15}, "other_spins_edge_below_the_valence_band_top_eV": 0.05, "other_spins_edge_above_the_conduction_band_bottom_eV": 0.57, "top_and_bottom_have_opposite_spins": false}, "ground_state": {"method": "r²SCAN", "program": "our DFT code", "energy_above_hull_meV_per_atom": 78, "magnetic_order": "ferromagnetic", "kind_of_order_is_decided_in_this_method": false}, "notes_on_the_results": {"notes": ["The remaining notes are on the crystal's structure and ground state.", "The magnetic order is undecided, since the lowest states are too close to rank with confidence.", "The gap depends on the order: in r²SCAN and on the same k-points, another state, with opposed spins and no net moment, has a gap that is 0.10 eV wider.", "Without a U, the gap in r²SCAN of a compound with moments on an open d shell can be several times too narrow."]}, "run_times": {"this_property": ["Our DFT code, r²SCAN single point with density of states, 2 runs (12 atoms, 128 k-points, 784-point k-mesh for the density of states, spin-polarised): 55 to 85 s each on 16 vCPUs (AMD EPYC).", "Of these, the runs added for the analysis of the shells (methods run: r²SCAN) used 15 vCPU-minutes.", "Of these, the runs added for the analysis of the band edges (methods run: r²SCAN) used 23 vCPU-minutes.", "A calculation may also rest on runs that weren't added for it."]}}